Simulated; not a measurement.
{"formula": "LaThVN4", "space_group": "Cmcm", "property": "relaxed structure and formation energy", "method": {"name": "r²SCAN", "program": "our DFT code", "known_error": "On compounds other than oxides and halides in our tests, it missed measured formation enthalpies by 0.06 eV per atom and volumes by 1.6% on average. Its competing phases and elements may have used any of our builds. Put on one zero, their energies agreed within 0.13 meV per atom in nine of ten, but about one magnetic run in fifty ended in another state."}, "notes": ["A learned potential took the relaxation's first steps, and DFT finished it. No distortion of lower symmetry was looked for, except any that an order of spins or orbitals brings, so the crystal may be unstable against one.", "The values with spin–orbit coupling rest on a further run, with no atom moved. All the others leave it out. In our tests on ThN and ThTe, the coupling raised the formation energy by 0.01 eV per atom in our DFT code, but by 0.06 and 0.03 in VASP.", "The hull is built from a list of measured and predicted phases of these elements, in the same method. Most of those were relaxed by a learned potential and then loosely by DFT, which in a few left the potential's cell as it was.", "In our tests the cohesive energies of 22 transition metals missed by 0.4 eV per atom on average, and a compound carries its elements' errors in proportion.", "In our tests the cohesive energies of Th to Cm missed by up to 1 eV per atom.", "The states at the Fermi level are averaged over about 0.1 eV.", "A label such as N1 counts that element's sites, in the structure's order.", "The formation energy is relative to double hcp La, fcc Th, bcc V and N₂ molecules.", "Our list of phases has no other structure of this formula, so none was compared.", "Thorium has no stable isotope, so this crystal is radioactive."], "caution": "Some of these results are doubtful; see the notes after them.", "values": {"formation_energy_eV_per_atom": -1.555, "energy_above_hull_meV_per_atom": 16, "cohesive_energy_eV_per_atom": 6.37, "band_gap_eV": 0.0, "states_at_fermi_level_per_eV_per_atom": 0.08, "unenhanced_sommerfeld_coefficient_mJ_per_K2_per_mol_of_atoms": 0.2, "density_g_per_cm3": 8.38, "volume_Å3_per_atom": 13.53, "magnetic_order": "none", "formation_energy_with_spin_orbit_eV_per_atom": -1.554, "band_gap_with_spin_orbit_eV": 0.0, "states_at_fermi_level_with_spin_orbit_per_eV_per_atom": 0.08, "dimensions_of_bonding": 3, "is_polar": false, "nearest_neighbours_Å": {"V–N": 1.83, "Th–N": 2.28, "La–N": 2.59}, "neighbours": {"La": "9 N at 2.59 to 2.77 Å, 4 V (2 at 3.14 and 2 at 3.39 Å), 7 Th (1 at 3.64, 4 at 3.83 and 2 at 3.91 Å) and 2 La at 3.91 Å", "Th": "9 N (1 at 2.28 and 8 at 2.65 to 2.75 Å), 4 V (2 at 3.16 and 2 at 3.39 Å), 7 La (1 at 3.64, 4 at 3.83 and 2 at 3.91 Å) and 2 Th at 3.89 Å", "V": "6 N (1 at 1.83, 4 at 1.93 and 1 at 2.55 Å), 4 La (2 at 3.14 and 2 at 3.39 Å) and 4 Th (2 at 3.16 and 2 at 3.39 Å)", "N1": "3 Th (1 at 2.28 and 2 at 2.75 Å), 1 V at 2.55 Å and 2 La at 2.77 Å", "N2": "1 V at 1.83 Å, 3 La (1 at 2.59 and 2 at 2.71 Å) and 2 Th at 2.72 Å", "N3": "2 V at 1.93 Å (180° apart), 2 La at 2.64 Å and 2 Th at 2.65 Å"}, "shortest_distances_of_other_pairs_Å": {"V–V": 3.86}, "lowest_mixture_of_other_formulas": [{"formula": "La3V2N6", "space_group": "I4/mmm", "share_of_atoms": 0.524, "formation_energy_eV_per_atom": -1.533, "structure_is_from": "the Materials Project"}, {"formula": "Th2VN4", "space_group": "Cmce", "share_of_atoms": 0.333, "formation_energy_eV_per_atom": -1.69, "structure_is_by_analogy": true}, {"formula": "Th3N4", "space_group": "R-3m", "share_of_atoms": 0.111, "formation_energy_eV_per_atom": -1.84, "structure_is_from": "the Materials Project"}, {"formula": "N2", "space_group": "Pa-3", "share_of_atoms": 0.032, "formation_energy_eV_per_atom": -0.016, "structure_is_from": "the Materials Project"}], "energy_above_that_mixture_meV_per_atom": 16}, "structure": {"cell": {"a": 5.43, "b": 12.9, "c": 5.407}, "sites": [["La", "4c", 0, 0.1096, 0.25], ["Th", "4c", 0, 0.3918, 0.25], ["V", "4c", 0, 0.7667, 0.25], ["N", "4c", 0, 0.5688, 0.25], ["N", "4c", 0, 0.9088, 0.25], ["N", "8d", 0.25, 0.25, 0]], "relaxed_in": "r²SCAN", "before_relaxation": {"source": "a calculated one from the Alexandria database", "space_group": "Cmcm", "cell": {"a": 5.454, "b": 12.879, "c": 5.436}, "sites": [["La", "4c", 0, 0.1094, 0.25], ["Th", "4c", 0, 0.3915, 0.25], ["V", "4c", 0, 0.7665, 0.25], ["N", "4c", 0, 0.5691, 0.25], ["N", "4c", 0, 0.9107, 0.25], ["N", "8d", 0.25, 0.25, 0]]}}, "notes_on_the_results": {"notes": ["Through its 9 N, La shares faces with 5 Th and 4 V, edges with 2 La and 2 Th, and corners with 8 La and 1 V. Through its 9 N, Th shares faces with 5 La and 4 V, edges with 2 La and 2 Th, and corners with 8 Th and 1 V. Through its 6 N, V shares faces with 4 La and 4 Th, and corners with 1 La, 1 Th and 4 V (V–N–V 180°).", "No lower state came from starting with parallel spins.", "It has no gap, as the valence and conduction bands overlap, by at least 0.36 eV.", "With spin–orbit coupling it has no gap, as the valence and conduction bands overlap by at least 0.35 eV. Without it there is none, as they overlap by at least 0.36 eV. The two overlaps come from different k-points, so a change in them needn't all be the coupling's.", "Its bands, in r²SCAN, touch or overlap only slightly, and that functional can close a real gap."]}, "run_times": {"relaxation_and_ground_state": ["The learned potential PET-OMat, first guess at the structure, which DFT may not use (14 atoms): 10 s on 4 vCPUs (Intel Xeon).", "Our DFT code, r²SCAN single point, 2 runs (14 atoms): 15 s (75 k-points, spin-polarised) and 17 s (200 k-points, light settings) on 4 vCPUs (Intel Xeon).", "Our DFT code, r²SCAN single point, 3 runs (14 atoms): from 8 s to 10 s (both of those: 200 k-points, spin-polarised, light settings) on 16 vCPUs (Intel Xeon), summing to 26 s.", "Our DFT code, r²SCAN relaxation (14 atoms, 200 k-points, 7 steps): 15 s on 16 vCPUs (Intel Xeon).", "Our DFT code, r²SCAN single point with band energies, 2 runs (14 atoms, 256 k-points): 27 s (bands at 214 k-points) and 29 s (bands at 651 k-points) on 16 vCPUs (Intel Xeon).", "Our DFT code, r²SCAN single point with band energies, 2 runs (14 atoms, 256 k-points): 20 s (bands at 22 k-points) and 22 s (bands at 18 k-points) on 4 vCPUs (Intel Xeon).", "Our DFT code, r²SCAN single point with density of states (14 atoms, 162 k-points, 1,296-point k-mesh for the density of states): 14 s on 16 vCPUs (Intel Xeon).", "Our DFT code, r²SCAN+SOC single point with density of states (14 atoms, 162 k-points, 1,296-point k-mesh for the density of states): 43 s on 16 vCPUs (Intel Xeon).", "Our DFT code, r²SCAN+SOC single point with band energies (14 atoms, 162 k-points, bands at 13 k-points): 17 s on 16 vCPUs (Intel Xeon).", "Together these used 51 vCPU-minutes."]}}